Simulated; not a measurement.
{"formula": "BaCo2Si2", "space_group": "I4/mmm", "property": "Bader charges", "method": {"name": "r²SCAN, with Bader's analysis of the density", "program": "our DFT code", "known_error": "In our tests on over 100 crystals, our DFT code's and VASP's mean charges of an element differed by 0.01 e in the median, and by about 0.3 e at most, in perchlorates, where our DFT code's match a calculation with all the electrons."}, "notes": ["A Bader charge is not an oxidation state: in a salt it's usually smaller, and in an alloy it also counts how the atoms share the space.", "Our own script averages the atoms' charges, and gives any maximum of the density on a bond between two like atoms of a non-metal or metalloid to those atoms.", "Electrons between the atoms, as in an electride, count as an atom's unless the density has a maximum there.", "The remaining notes are on the crystal's structure and ground state.", "r²SCAN puts the magnetic metals Cr, Fe and Co too low in energy beside many of their compounds, so one that has been made can seem unstable, most of all where that element is among its competing phases."], "values": {"mean_charges_e": {"Ba": 1.24, "Co": -0.59, "Si": -0.02}, "mean_basin_volumes_Å3": {"Ba": 25.5, "Co": 15.1, "Si": 18.9}}, "structure": {"cell": {"a": 3.899, "c": 12.283}, "sites": [["Ba", "2a", 0, 0, 0], ["Co", "4d", 0, 0.5, 0.25], ["Si", "4e", 0, 0, 0.3376]], "relaxed_in": "r²SCAN", "starting_structure": "a calculated one from the Open Quantum Materials Database"}, "ground_state": {"method": "r²SCAN", "program": "our DFT code", "energy_above_hull_meV_per_atom": 24, "magnetic_order": "none"}, "run_times": {"this_property": ["Our DFT code, r²SCAN single point with Bader charges (5 atoms, 972 k-points): 14 s on 4 vCPUs (AMD EPYC)."]}}